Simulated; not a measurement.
{"formula": "Ca3ZnAl4O10", "space_group": "Pca2_1", "property": "elastic stiffness", "method": {"name": "r²SCAN, from the stresses under strains of about 1% with the atoms relaxed, at 0 K", "program": "dft", "known_error": "In our tests of r²SCAN on semiconductors and insulators without moments, the bulk modulus was typically 6% from the measured one (167 crystals), and the shear modulus 4%, mostly too high (57)."}, "notes": ["The constants are the independent ones, in Voigt's notation, with x along a and y in the plane of a and b.", "The first three moduli are a polycrystal's, as Hill's means of Reuss's and Voigt's bounds, and they give the sound speeds and the Debye temperature. The hydrostatic bulk modulus is a single crystal's, in the limit of zero pressure. The minimum conductivity is Cahill's estimate of what vibrations alone would carry in the same solid fully disordered, at high temperature, and isn't the crystal's.", "An elastically stable crystal can still have unstable vibrations.", "The remaining notes are on the crystal's structure and ground state.", "The gap in r²SCAN is typically 20 to 30% too narrow, by our tests."], "values": {"bulk_modulus_GPa": 105, "shear_modulus_GPa": 59.8, "young_modulus_GPa": 151, "poisson_ratio": 0.26, "elastically_stable": true, "elastic_constants_GPa": {"C11": 213, "C12": 56.8, "C13": 65.9, "C22": 188, "C23": 61.7, "C33": 174, "C44": 61.6, "C55": 59.1, "C66": 50.1}, "density_g_per_cm3": 3.28, "hydrostatic_bulk_modulus_GPa": 104, "bulk_modulus_bounds_GPa": [104, 105], "shear_modulus_bounds_GPa": [59.3, 60.2], "universal_anisotropy_index": 0.08, "bulk_over_shear_modulus": 1.75, "young_moduli_along_x_y_z_GPa": [181, 161, 142], "linear_compressibilities_along_x_y_z_per_TPa": [2.72, 3.33, 3.54], "longitudinal_sound_speed_km_per_s": 7.49, "transverse_sound_speed_km_per_s": 4.27, "mean_sound_speed_km_per_s": 4.74, "debye_temperature_K": 604, "minimum_lattice_thermal_conductivity_W_per_m_K": 1.6}, "structure": {"cell": {"a": 16.749, "b": 5.124, "c": 10.688}, "sites": [["Ca", "4a", 0.1059, 0.2094, 0], ["Ca", "4a", 0.1096, 0.2089, 0.3517], ["Ca", "4a", 0.2087, 0.2294, 0.6612], ["Zn", "4a", 0.0797, 0.6485, 0.5221], ["Al", "4a", 0.0302, 0.1361, 0.6748], ["Al", "4a", 0.0754, 0.6338, 0.8207], ["Al", "4a", 0.1646, 0.764, 0.1718], ["Al", "4a", 0.248, 0.7038, 0.9209], ["O", "4a", 0.0045, 0.5098, 0.9235], ["O", "4a", 0.0579, 0.4666, 0.6806], ["O", "4a", 0.0716, 0.9293, 0.1721], ["O", "4a", 0.0719, 0.9749, 0.8078], ["O", "4a", 0.0851, 0.0151, 0.5471], ["O", "4a", 0.1656, 0.4272, 0.1715], ["O", "4a", 0.1697, 0.5087, 0.8622], ["O", "4a", 0.181, 0.4854, 0.4799], ["O", "4a", 0.212, 0.9115, 0.0408], ["O", "4a", 0.2143, 0.9076, 0.301]], "relaxed_in": "r²SCAN", "starting_structure": "a calculated one from the Materials Project"}, "ground_state": {"method": "r²SCAN", "program": "dft", "energy_above_hull_meV_per_atom": 9, "magnetic_order": "none"}, "run_times": {"this_property": ["r²SCAN relaxation in a fixed cell for the elastic constants, 7 runs (72 atoms, 30 k-points): from 67 s (3 steps) to 2.0 min (6 steps) on 16 vCPUs (AMD EPYC), summing to 11 min."]}}